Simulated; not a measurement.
{"formula": "K2BaPuBr8", "space_group": "P2/m", "property": "electric field gradients and quadrupole couplings", "method": {"name": "r²SCAN+U (U = 1 eV on Pu)", "program": "dft", "known_error": "In our tests on 74 crystals, none a known magnet or with a U, 83 quadrupole couplings lay typically 10% from the measured ones, but small ones can be far off, and in four salts with nearly degenerate d orbitals Fe's Mössbauer splittings were mostly 1.6 to 3 times too large."}, "notes": ["The gradients are for atoms at rest. Vzz is the tensor's principal value of largest size. A coupling is the size of eQVzz/h, for the isotope's tabulated quadrupole moment Q (Stone, IAEA, INDC(NDS)-0833, 2021). A site's number counts its element's sites in the structure's order.", "Spin–orbit coupling is left out, which can move the gradients at and beside Pu. In our tests it moved some heavy elements' by next to nothing, and Bi's in Bi₂Se₃ by over half.", "The gradients are those of the magnetic state, whose order, uneven filling of the orbitals or slight distortion can give a site a gradient or an asymmetry that the structure's symmetry forbids. Where it makes a site's atoms differ, the largest is given. An NQR line leaves out the hyperfine field of that order, which would split it.", "The remaining notes are on the crystal's structure and ground state.", "r²SCAN+U can choose the wrong magnetic order, or give one to a crystal that really has none."], "caution": "Some of these results are doubtful; see the notes after them.", "values": {"sites": {"K": {"Vzz_1e21_V_per_m2": 1.89, "asymmetry": 0.05, "isotope": "39K", "quadrupole_coupling_size_MHz": 2.76, "highest_NQR_line_MHz": 1.38}, "Ba": {"Vzz_1e21_V_per_m2": -13.3, "asymmetry": 0.77, "isotope": "137Ba", "quadrupole_coupling_size_MHz": 76.0, "highest_NQR_line_MHz": 41.6}, "Pu": {"Vzz_1e21_V_per_m2": null}, "Br1": {"Vzz_1e21_V_per_m2": 3.63, "asymmetry": 0.92, "Vzz_axis": "at 21° to its shortest bond (to Ba)", "isotope": "79Br", "quadrupole_coupling_size_MHz": 27.1, "highest_NQR_line_MHz": 15.4}, "Br2": {"Vzz_1e21_V_per_m2": 11.7, "asymmetry": 0.6, "Vzz_axis": "towards a neighbouring Pu", "isotope": "79Br", "quadrupole_coupling_size_MHz": 87.6, "highest_NQR_line_MHz": 46.4}, "Br3": {"Vzz_1e21_V_per_m2": 13.9, "asymmetry": 0.65, "Vzz_axis": "towards a neighbouring Pu", "isotope": "79Br", "quadrupole_coupling_size_MHz": 104, "highest_NQR_line_MHz": 55.6}}}, "structure": {"cell": {"a": 6.609, "b": 9.663, "c": 7.644, "beta": 94.5}, "sites": [["K", "2i", 0, 0.2506, 0], ["Ba", "1g", 0.5, 0, 0.5], ["Pu", "1h", 0.5, 0.5, 0.5], ["Br", "2m", 0.0977, 0, 0.2586], ["Br", "2n", 0.1447, 0.5, 0.2877], ["Br", "4o", 0.369, 0.2867, 0.7101]], "relaxed_in": "r²SCAN+U (U = 1 eV on Pu)", "starting_structure": "a calculated one from the Alexandria database"}, "ground_state": {"method": "r²SCAN+U", "program": "dft", "energy_above_hull_meV_per_atom": 83, "magnetic_order": "ferromagnetic", "kind_of_order_is_decided_in_this_method": false}, "notes_on_the_results": {"notes": ["In 10²¹ V/m², Vzz comes out as +20.5 (asymmetry 0.40) at Pu. That isn't given as a value, since the f shell may be partly filled, and this calculation can't be relied on for which of its orbitals are filled.", "By Löwdin's projections, Br1's p orbital along the axis of Vzz holds 1.86 electrons, and the two across it 1.90 each on average; Br2's p orbital along the axis of Vzz holds 1.72 electrons, and the two across it 1.83 each on average; Br3's p orbital along the axis of Vzz holds 1.71 electrons, and the two across it 1.83 each on average. These counts move charge from anions to cations, so they compare only between sites with like neighbours, and to about 0.03 electron. In our tests an imbalance of under 0.2 electron followed the gradient poorly.", "Where the asymmetry is near 1, Vzz's sign and axis say little.", "The remaining notes are on the crystal's structure and ground state.", "The ground state's moments on plutonium are the spins alone, without the orbital moments that spin–orbit coupling brings. The real moments on plutonium, and their order, may be quite different, or they may vanish.", "The magnetic order is undecided, since the lowest states are too close to rank with confidence.", "The electrons with a U may settle in several states, and this is the lowest that a search found in this cell."]}, "run_times": {"this_property": ["r²SCAN+U single point with electric field gradients (12 atoms, 80 k-points, spin-polarised): 1.9 min on 16 vCPUs (Intel Xeon).", "r²SCAN+U single point (12 atoms, 80 k-points, spin-polarised): 31 s on 16 vCPUs (AMD EPYC).", "Together these used 39 vCPU-minutes."]}}